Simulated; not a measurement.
{"formula": "Fe2Co3Ni", "space_group": "Cmmm", "property": "magnetic moments under pressure", "method": {"name": "r²SCAN, from cells of slightly less and more volume with the shape and atoms relaxed, at 0 K", "program": "dft", "known_error": "In our tests of r²SCAN on three strongly magnetic metals, the net moment's fall with pressure was within 12% of the measured one in two of them, but three times too small in YFe₂, and in 29 crystals whose d ln m/d ln V was 1 or more, another meta-GGA found no magnetic order in half, and typically differed by a factor of two in the rest."}, "notes": ["The remaining notes are on the crystal's structure and ground state.", "r²SCAN puts the magnetic metals Cr, Fe and Co too low in energy beside many of their compounds, so one that has been made can seem unstable, most of all where that element is among its competing phases.", "r²SCAN can give a metal moments that are too large, or that the real one lacks, and can choose the wrong order."], "structure": {"cell": {"a": 3.944, "b": 11.851, "c": 2.869}, "sites": [["Fe", "4i", 0, 0.335, 0], ["Co", "2c", 0.5, 0, 0.5], ["Co", "4j", 0, 0.1671, 0.5], ["Ni", "2a", 0, 0, 0]], "relaxed_in": "r²SCAN", "starting_structure": "a calculated one from the Alexandria database"}, "values": {"log_moment_slope_with_log_volume": 0.47, "hydrostatic_bulk_modulus_GPa": 200}, "ground_state": {"method": "r²SCAN", "program": "dft", "energy_above_hull_meV_per_atom": 55, "magnetic_order": "ferromagnetic"}, "notes_on_the_results": {"notes": ["With 2% less and more volume (steps of 0.02 in ln V), and the shape and atoms relaxed, in the same magnetic order, the pressure changes by +4.19 and −3.81 GPa, which is a bulk modulus of 200 GPa. Each 1% of volume changes a by 0.31%, b by 0.33% and c by 0.35%.", "The integral of the spin density's size, which is 2.26 μB per atom, changes by −0.95% when squeezed and by +0.94% when stretched, so d ln m/d ln V is 0.47. The net moment changes by −0.091 and +0.090 μB per formula unit."]}, "run_times": {"this_property": ["r²SCAN relaxation in a fixed cell, 6 runs (6 atoms, 1,296 k-points, spin-polarised): from 13 s (1 step) to 53 s (4 steps) on 16 vCPUs, summing to 2.8 min."]}}